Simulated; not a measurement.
{"series": "Permittivity and gap: perovskite GdScO₃, as a (111) film under biaxial strain", "what_changes": "the strain", "about": "These values are gathered from the members' own records, and the series may have further members that aren't given here. A pair of members is compared in the methods that have both. The methods disagree on it if two put it in opposite orders, each by more than any stated margin, and it's otherwise too close to tell if one is within that margin. Signs are counted likewise. A percentage is null where the mean size is within the margin. Agreement between methods doesn't show that they're right.", "quantities": [{"quantity": "1000 over the static permittivity normal to the film", "methods_and_checks": ["DFT in VASP at 0 K, in small ordered cells, from structures that the learned potential PET-MAD proposed. Each functional has its own relaxations. A ferroelectric cell's permittivity is that of one frozen domain. So a dopant or strain that makes it more polar can lower it here, and yet raise it at room temperature, by bringing the Curie point nearer. No such permittivity has a check against measurements. Of the checks against measurements that bear on such cells, r²SCAN+rVV10 passed 2 and missed 1, as the members' records say."], "members": [{"member": "−2%", "r²SCAN+rVV10": 40.5, "PBEsol": 38.4, "LDA": 41.9}, {"member": "0%", "note": "Its own record lists a doubt.", "r²SCAN+rVV10": 38.5, "PBEsol": 36.5, "LDA": 40.1}, {"member": "+2%", "r²SCAN+rVV10": 38.1, "PBEsol": 36.3, "LDA": 38.9}], "agreement": {"margin": 0.5, "all methods": {"on_each_member's_sign": {"agree": 3, "disagree": 0}, "on_each_pair's_order": {"agree": 2, "disagree": 0, "too_close_to_tell": 1}}, "PBEsol against r²SCAN+rVV10": {"on_each_member's_sign": {"agree": 3, "disagree": 0}, "on_each_pair's_order": {"agree": 2, "disagree": 0, "too_close_to_tell": 1}, "mean_difference": -1.97, "mean_absolute_difference_as_percent_of_the_mean_size": 5.0, "mean_absolute_difference_in_changes_between_members_as_percent_of_their_mean_size": 12.5}, "LDA against r²SCAN+rVV10": {"on_each_member's_sign": {"agree": 3, "disagree": 0}, "on_each_pair's_order": {"agree": 2, "disagree": 0, "too_close_to_tell": 1}, "mean_difference": 1.27, "mean_absolute_difference_as_percent_of_the_mean_size": 3.2, "mean_absolute_difference_in_changes_between_members_as_percent_of_their_mean_size": 33.3}}}, {"quantity": "1000 over the mean static permittivity", "methods_and_checks": ["DFT in VASP at 0 K, in small ordered cells, from structures that the learned potential PET-MAD proposed. Each functional has its own relaxations. A ferroelectric cell's permittivity is that of one frozen domain. So a dopant or strain that makes it more polar can lower it here, and yet raise it at room temperature, by bringing the Curie point nearer. No such permittivity has a check against measurements. Of the checks against measurements that bear on such cells, r²SCAN+rVV10 passed 2 and missed 1, as the members' records say."], "members": [{"member": "−2%", "r²SCAN+rVV10": 41.6, "PBEsol": 39.3, "LDA": 42.4}, {"member": "0%", "note": "Its own record lists a doubt.", "r²SCAN+rVV10": 36.0, "PBEsol": 34.0, "LDA": 37.3}, {"member": "+2%", "r²SCAN+rVV10": 39.6, "PBEsol": 38.2, "LDA": 40.9}], "agreement": {"margin": 0.5, "all methods": {"on_each_member's_sign": {"agree": 3, "disagree": 0}, "on_each_pair's_order": {"agree": 3, "disagree": 0}}, "PBEsol against r²SCAN+rVV10": {"on_each_member's_sign": {"agree": 3, "disagree": 0}, "on_each_pair's_order": {"agree": 3, "disagree": 0}, "mean_difference": -1.9, "mean_absolute_difference_as_percent_of_the_mean_size": 4.9, "mean_absolute_difference_in_changes_between_members_as_percent_of_their_mean_size": 16.1}, "LDA against r²SCAN+rVV10": {"on_each_member's_sign": {"agree": 3, "disagree": 0}, "on_each_pair's_order": {"agree": 3, "disagree": 0}, "mean_difference": 1.13, "mean_absolute_difference_as_percent_of_the_mean_size": 2.9, "mean_absolute_difference_in_changes_between_members_as_percent_of_their_mean_size": 8.9}}}, {"quantity": "the permittivity between fields of ±1 MV/cm normal to the film", "methods_and_checks": ["DFT in VASP at 0 K, in small ordered cells, from structures that the learned potential PET-MAD proposed. Each functional has its own relaxations. For such cells it has no check against measurements."], "members": [{"member": "−2%", "r²SCAN+rVV10": 24.5, "PBEsol": 26.0, "LDA": 23.8}, {"member": "0%", "note": "Its own record lists a doubt.", "r²SCAN+rVV10": 25.9, "PBEsol": 27.3, "LDA": 24.9}, {"member": "+2%", "r²SCAN+rVV10": 26.3, "PBEsol": 27.6, "LDA": 25.7}], "agreement": {"margin": 0.8, "all methods": {"on_each_member's_sign": {"agree": 3, "disagree": 0}, "on_each_pair's_order": {"agree": 2, "disagree": 0, "too_close_to_tell": 1}}, "PBEsol against r²SCAN+rVV10": {"on_each_member's_sign": {"agree": 3, "disagree": 0}, "on_each_pair's_order": {"agree": 2, "disagree": 0, "too_close_to_tell": 1}, "mean_difference": 1.4, "mean_absolute_difference_as_percent_of_the_mean_size": 5.5, "mean_absolute_difference_in_changes_between_members_as_percent_of_their_mean_size": 11.1}, "LDA against r²SCAN+rVV10": {"on_each_member's_sign": {"agree": 3, "disagree": 0}, "on_each_pair's_order": {"agree": 2, "disagree": 0, "too_close_to_tell": 1}, "mean_difference": -0.767, "mean_absolute_difference_as_percent_of_the_mean_size": 3.0, "mean_absolute_difference_in_changes_between_members_as_percent_of_their_mean_size": 22.2}}}, {"quantity": "the gap, in eV", "methods_and_checks": ["DFT in VASP at 0 K, in small ordered cells, from structures that the learned potential PET-MAD proposed. Each functional has its own relaxations, but for the hybrids and any G₀W₀, which are on the r²SCAN+rVV10 structures. Of the checks against measurements that bear on such cells, HSE06 passed 1 and missed none, as the members' records say."], "members": [{"member": "−2%", "r²SCAN+rVV10": 4.91, "PBEsol": 4.33, "LDA": 4.31, "HSE06": 6.18, "dielectric-dependent hybrid": 6.48}, {"member": "0%", "note": "Its own record lists a doubt.", "r²SCAN+rVV10": 4.87, "PBEsol": 4.31, "LDA": 4.3, "HSE06": 6.13, "dielectric-dependent hybrid": 6.43}, {"member": "+2%", "r²SCAN+rVV10": 5.07, "PBEsol": 4.51, "LDA": 4.5, "HSE06": 6.34, "dielectric-dependent hybrid": 6.65}], "agreement": {"margin": 0.02, "all methods": {"on_each_member's_sign": {"agree": 3, "disagree": 0}, "on_each_pair's_order": {"agree": 2, "disagree": 0, "too_close_to_tell": 1}}, "PBEsol against r²SCAN+rVV10": {"on_each_member's_sign": {"agree": 3, "disagree": 0}, "on_each_pair's_order": {"agree": 2, "disagree": 0, "too_close_to_tell": 1}, "mean_difference": -0.567, "mean_absolute_difference_as_percent_of_the_mean_size": 11.4, "mean_absolute_difference_in_changes_between_members_as_percent_of_their_mean_size": 10.0}, "LDA against r²SCAN+rVV10": {"on_each_member's_sign": {"agree": 3, "disagree": 0}, "on_each_pair's_order": {"agree": 2, "disagree": 0, "too_close_to_tell": 1}, "mean_difference": -0.58, "mean_absolute_difference_as_percent_of_the_mean_size": 11.7, "mean_absolute_difference_in_changes_between_members_as_percent_of_their_mean_size": 15.0}, "HSE06 against r²SCAN+rVV10": {"on_each_member's_sign": {"agree": 3, "disagree": 0}, "on_each_pair's_order": {"agree": 3, "disagree": 0}, "mean_difference": 1.27, "mean_absolute_difference_as_percent_of_the_mean_size": 25.6, "mean_absolute_difference_in_changes_between_members_as_percent_of_their_mean_size": 5.0}, "dielectric-dependent hybrid against r²SCAN+rVV10": {"on_each_member's_sign": {"agree": 3, "disagree": 0}, "on_each_pair's_order": {"agree": 3, "disagree": 0}, "mean_difference": 1.57, "mean_absolute_difference_as_percent_of_the_mean_size": 31.7, "mean_absolute_difference_in_changes_between_members_as_percent_of_their_mean_size": 10.0}}}]}